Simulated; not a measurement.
{"formula": "K2RuOF4", "space_group": "Pbam", "property": "refractive index and optical absorption", "method": {"name": "r²SCAN by independent particles, moved to HSE06's gap, without excitons, local fields, phonons or spin–orbit coupling", "program": "dft", "known_error": "We have no test on magnets, and in our tests on 54 other crystals with direct gaps over 1.2 eV, it missed the refractive index measured below the gap by 3% on average."}, "notes": ["The onsets share the error of HSE06's gap. In our one test on a magnet of a 4d or 5d metal HSE06's gap was about 2 eV wider than the measured one, and in 44 magnetic insulators of 3d metals it missed by 0.7 eV on average.", "The remaining notes are on the crystal's structure and ground state.", "r²SCAN can choose the wrong magnetic order, or give one to a crystal that really has none."], "caution": "Some of these results are doubtful; see the notes after them.", "values": {"refractive_index_at_long_wavelengths": 2.15, "electronic_permittivity": 4.62, "refractive_index_at_589_nm": 2.58, "refractive_index_at_589_nm_by_polarisation": {"along a": 1.6, "along b": 1.58, "along c": 3.86}, "birefringence_at_long_wavelengths": 1.426, "birefringence_at_589_nm": 2.284, "abbe_number": null, "onset_of_direct_absorption_at_1_per_μm_eV": 2.82, "onset_above_band_gap_eV": 0.14, "onset_of_direct_absorption_at_10_per_μm_eV": 2.85, "direct_absorption_at_589_nm_per_μm": 0, "efficiency_of_an_ideal_solar_cell_0.5_μm_thick_by_direct_absorption_percent": 6.9}, "structure": {"cell": {"a": 6.397, "b": 10.439, "c": 3.654}, "sites": [["K", "4g", 0.0786, 0.3439, 0], ["Ru", "2b", 0, 0, 0.5], ["O", "2a", 0, 0, 0], ["F", "4h", 0.0935, 0.8163, 0.5], ["F", "4h", 0.1961, 0.5437, 0.5]], "relaxed_in": "r²SCAN", "starting_structure": "a guess, made by putting other elements into another crystal's structure, and relaxing or resizing it with learned potentials"}, "ground_state": {"method": "r²SCAN", "program": "dft", "energy_above_hull_meV_per_atom": 0, "magnetic_order": "antiferromagnetic"}, "notes_on_the_results": {"notes": ["Every transition is moved up by 1.65 eV, which makes the least direct gap 2.68 eV, as in HSE06. That is also its band gap.", "The transition across r²SCAN's least direct gap is forbidden or nearly so: its Kane energy 2|p|²/m is under 0.01 eV. The first transition at that point whose mean Kane energy is 1 eV or more lies 0.21 eV higher.", "Some polarisation reaches 1 per μm at 2.81 eV, and at 4.21 eV all of them do, a spread of 1.41 eV. By axis, it is first reached at 4.21 eV along a, 4.21 eV along b and 2.81 eV along c.", "Up to 10 eV, the mean ε₂, smoothed by 0.1 eV, has 5 peaks, of which the lowest in energy and the most prominent are 24 at 3.0 eV, 2.4 at 7.3 eV, 3.3 at 8.9 eV and 2.6 at 9.5 eV.", "The mean index rises by 0.7309 from 656 to 486 nm, for an Abbe number of 2.2, which doesn't count, since the crystal absorbs at or near those wavelengths.", "Sunlight (AM1.5G) offers 4.2 mA/cm² above the band gap of 2.68 eV, of which a film 500 nm thick on a mirror, with no reflection at its front, absorbs 3.2. With only the radiative loss of a perfect absorber with that gap, a film's efficiency would be 6.9%. That is as uncertain as the absorption near the edge.", "The shift exceeds the gap that it corrects, so the strength of the absorption near the edge is uncertain. Where that absorption is strong, the index is uncertain too, even at long wavelengths. In a magnet one shift for all transitions is crude, and those within an ion's own shell, which colour many such crystals, are missing.", "The remaining notes are on the crystal's structure and ground state.", "Without a U, the gap in r²SCAN of a compound with moments on an open d shell can be several times too narrow.", "The ground state leaves out spin–orbit coupling, which is strong on Ru, and can change or remove the moments, and with them the order and any gap."]}, "run_times": {"this_property": ["HSE06 single point with band energies (32 atoms, 18 k-points, bands at 4 k-points, spin-polarised): 1.8 min on 16 vCPUs (Intel Xeon).", "r²SCAN single point with independent-particle optics (32 atoms, 108 k-points, 258 bands, k·p interpolation between the k-points, spin-polarised): 6.3 min on 16 vCPUs (Intel Xeon).", "r²SCAN single point with independent-particle optics (32 atoms, 108 k-points, 1 k-point for the optics, 62 empty bands, spin-polarised): 2.2 min on 16 vCPUs (Intel Xeon).", "Together these used 2.7 vCPU-hours."]}}